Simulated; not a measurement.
{"formula": "Sc3IrC4", "space_group": "C2/m", "property": "orbital make-up of the electronic states", "method": {"name": "r²SCAN, with Löwdin's projections of the states", "program": "our DFT code", "known_error": "In our tests on 61 crystals, our DFT code and VASP agreed within 0.05 eV on a centre and 1 point on a share nine times in ten, but another choice of orbitals often changes a share by 10 to 60% of itself, and typically moves a centre by 0.1 eV, or by 0.3 for an early metal's d and 0.7 for a metal's p."}, "notes": ["Our DFT code projects the states on free atoms' orbitals, made orthogonal by Löwdin's method, and our own script averages over energy, so counts and shares are approximate.", "A shell's centre is the mean energy of the middle 80% of its filled states, over all its element's atoms, and its marks are the means around their 10% and 90% points. Its count includes its share of the bonds, so a formally empty shell has one too.", "Energies are from the Fermi level, and states are counted down to −12 eV, or −17 for Sc 3d and C 2p. A shell may have gaps between its marks, so its centre is a mean and needn't be a level. Weight in a distant band can pull a mark far out, and the centre too.", "Densities of states are of both spins, and are converged to about 5%, except beside narrow peaks and in dips. Those at the Fermi level are averaged over about 0.1 eV, so beside a steep edge they take in its tail.", "The rest of the states lies in shells that aren't named, such as most elements' outer s, or in no orbital, as between the atoms. Most metals' empty p shells aren't projected on, so their neighbours' counts and shares take in part of that weight.", "The d shell of Sc is wide enough to take in part of the neighbours' states, so its weight in the filled states and at the Fermi level can be too high.", "These states are calculated without spin–orbit coupling, which would split Ir 5d."], "values": {"filled_shells": {"Sc 3d": {"electrons_per_atom": 1.8, "centre_eV": -3.29, "lower_mark_eV": -9.2, "upper_mark_eV": -0.7}, "Ir 5d": {"electrons_per_atom": 7.7, "centre_eV": -3.76, "lower_mark_eV": -6.9, "upper_mark_eV": -1.4}, "C 2p": {"electrons_per_atom": 3.3, "centre_eV": -4.79, "lower_mark_eV": -9.5, "upper_mark_eV": -1.3}}, "states_at_the_fermi_level_per_eV_per_atom": 0.17, "mean_states_per_eV_per_atom_in_ranges_from_the_fermi_level": {"−1.5 to 0 eV": 0.36, "−0.3 to 0 eV": 0.21, "0 to 0.3 eV": 0.16, "0 to 1.5 eV": 0.29}, "shares_at_the_fermi_level_percent": {"Sc 3d": 45, "C 2p": 35, "Ir 5d": 16, "the rest": 4}, "states_at_the_fermi_level_per_eV_per_atom_of_its_element": {"Sc 3d": 0.2, "Ir 5d": 0.22, "C 2p": 0.12}}, "structure": {"cell": {"a": 5.606, "b": 12.229, "c": 5.605, "beta": 104.78}, "sites": [["Sc", "4g", 0, 0.1896, 0], ["Sc", "4h", 0, 0.3087, 0.5], ["Sc", "4i", 0.238, 0, 0.7629], ["Ir", "4i", 0.271, 0, 0.2713], ["C", "8j", 0.081, 0.3713, 0.9186], ["C", "8j", 0.0816, 0.1277, 0.4188]], "relaxed_in": "r²SCAN", "starting_structure": "a measured one from the Crystallography Open Database"}, "ground_state": {"method": "r²SCAN", "program": "our DFT code", "energy_above_hull_meV_per_atom": 0, "magnetic_order": "none"}, "notes_on_the_results": {"notes": ["Within 1.5 eV of the Fermi level the density of states, per eV and atom and averaged over about 0.1 eV, is highest (0.55) at −0.95 eV. Within 1.5 eV of the Fermi level it is lowest (0.14) at +0.05 eV."]}, "run_times": {"this_property": ["Our DFT code, r²SCAN single point with density of states (16 atoms, 7×7×7 k-mesh, 2,028-point k-mesh for the density of states): 42 s on 16 vCPUs (AMD EPYC)."]}}